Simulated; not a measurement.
{"compound": "Dy(C5H5)2Cl", "formula": "C10H10ClDy", "g_per_mol": 328.1, "ligands_with_charges_guessed_from_their_bond_lengths": {"C5H5": "c1cc[cH-]c1", "Cl": "[Cl-]"}, "crystal": "The start is a measured structure (at 100 K, Scott A. Sulway et al., 2012, doi:10.1039/c1cc14643b; COD 7107270). As it's used here, it's in P2_12_12_1 and is made of endless chains, with 4 C10H10ClDy in a primitive cell.", "method": "Plane-wave PAW DFT in VASP 6.6.1, at 520 eV, without spin–orbit coupling. rev-vdW-DF2 relaxed the crystal, with its cell and in its starting symmetry unless a mode at Γ proved clearly unstable, and the free molecule. r²SCAN-D4, r²SCAN+rVV10 and, in all but the dearest crystals, PBE0-D4 are single points on those structures. The compound is taken to stay this crystal and to evaporate whole: melting, other crystal forms, the loss of a ligand and decomposition weren't calculated, so a value doesn't show that it can be sublimed. Each molecule is in a cube that keeps it over 9 Å from its images, with a dipole correction. The crystal's k-mesh is 3×2×1 for its energies, in a primitive cell of 6.8×8.3×17.2 Å. PBE0's exact exchange is cut off at 7 Å in both phases. No other size of molecule was tried in the vapour. Every method shares rev-vdW-DF2's harmonic vibrations. The crystal has no thermal expansion or disorder, which overstates the entropy of sublimation and the pressure. The gas is ideal, with one conformer and any mirror image. Above its melting point the real pressure is the liquid's, which is lower. The vibrations come from finite differences, of 0.007 Å in the gas and 0.007 Å in the crystal, in a cell of 176 atoms at one k-point, with Phonopy and no dipole–dipole correction. Imaginary modes count as real, and none as under 8 cm⁻¹. By our own approximation, each group that can turn has a weak further spring, so that its entropy tends to a free rotor's and doesn't grow without limit.", "known_errors": ["In a check against measurements, rev-vdW-DF2 met our marks for enthalpies and temperatures, but missed our mark for changes between like compounds. They're mostly halides, carbonyls, cyclopentadienyls and β-diketonates, with no amide or alkoxide. Some vibrations, single points and gases' shapes were redone after its first scores.", "On 69 measured crystals the enthalpy's mean error was 13% in rev-vdW-DF2, 13% in r²SCAN-D4, 19% in r²SCAN+rVV10 and 11% in PBE0-D4, with biases of +8%, +3%, +17% and +3%. Part of that is the measurements', as two of one compound differ by 13% on average, in the 39 that have several. In rev-vdW-DF2 the change between 92 like pairs was off by 14 kJ/mol (81% of its mean size), with the right sign in 40 of the 53 changes of 10 kJ/mol or more.", "On 29, the kelvins at which a measured pressure is reached were off by 8%, 12%, 8% and 12%, in that order of methods, and the pressures by a mean 1.0, 1.6, 1.0 and 1.7 powers of ten. For the 16 metal-organics, hypothetical packings included, log10 of the calculated pressure over the measured one averaged +1.2, +1.9, +0.1 and +2.4, and 9 M(acac)3's entropies of sublimation were 12 to 20% too high, which r²SCAN+rVV10's high enthalpies offset.", "Hypothetical packings were off by 24% in 25 enthalpies and 15% in 6 temperatures, in rev-vdW-DF2. The worst temperature, ZrBr4's, was off by -44%.", "A second DFT program, our DFT code, repeated 44 early crystals' static energies on the same structures. It differed by a mean 1.5% in r²SCAN+rVV10, but was always lower in rev-vdW-DF2: by 4 to 7% for compounds with carbon, and by up to 18% for halides.", "In small crystals, 680 eV (six tested) or finer grids (five) moved the static energies by 0.6% at most. Another 3 Å on the least vacuum and the mesh's least repeat (eleven) moved them by up to 0.3%, or 2% in SbI3. A larger cell for the vibrations moved six crystals' entropies by up to 1.6%, and their lowest optical modes by up to 7%, but in 39 whose first cell had forces of over 0.04 eV/Å it moved the entropy by up to 6%, and in 17 of those a low mode by 10 to 58%. ", "For a random 30 early molecules of over 35 atoms, a longer search of the gas's shapes, from another seed, gained at most 0.6 kJ/mol (0.3% of the static energy). "], "spin": {"net_unpaired_electrons": "0", "about": "No other spin of the crystal's own molecule was calculated. The 4f shell of Dy is held in the core, and isn't counted."}, "sublimation": [{"change": "Dy(C5H5)2Cl, crystal → Dy(C5H5)2Cl, gas", "static_energy_kJ_per_mol": {"rev-vdW-DF2": 180.6, "r²SCAN-D4": 170.7, "r²SCAN+rVV10": 186.2, "PBE0-D4": 170.8, "range": "15.5 kJ/mol, 9% of their mean size"}, "enthalpy_at_298_K_kJ_per_mol": {"rev-vdW-DF2": 174.0, "r²SCAN-D4": 164.1, "r²SCAN+rVV10": 179.5, "PBE0-D4": 164.1, "range": "15.4 kJ/mol, 9% of their mean size"}, "entropy_at_298_K_and_1_bar_J_per_mol_K": 226, "zero_point_change_kJ_per_mol": -4.3}, {"change": "2 Dy(C5H5)2Cl, crystal → Dy2C20Cl2H20 (the dimer), gas", "static_energy_kJ_per_mol": {"rev-vdW-DF2": 151.6, "r²SCAN-D4": 132.7, "r²SCAN+rVV10": 156.6, "PBE0-D4": 134.5, "range": "23.9 kJ/mol, 17% of their mean size"}, "enthalpy_at_298_K_kJ_per_mol": {"rev-vdW-DF2": 145.3, "r²SCAN-D4": 126.5, "r²SCAN+rVV10": 150.4, "PBE0-D4": 128.3, "range": "23.9 kJ/mol, 17% of their mean size"}, "entropy_at_298_K_and_1_bar_J_per_mol_K": 243, "zero_point_change_kJ_per_mol": -3.9}], "vapour_pressure_over_the_crystal": {"°C": [25, 175, 225, 275], "log10_Pa": {"r²SCAN-D4": [-4.5, 2.9, 4.3, 5.5], "r²SCAN+rVV10": [-8.6, 0.1, 1.8, 3.2], "PBE0-D4": [-4.8, 2.7, 4.1, 5.3]}, "K_at_which_it_is_133_Pa_(1_Torr)": {"rev-vdW-DF2": 491, "r²SCAN-D4": 426, "r²SCAN+rVV10": 508, "PBE0-D4": 432, "range": "82 K, 18% of their mean size"}, "share_of_the_molecules_there": {"Dy(C5H5)2Cl": {"rev-vdW-DF2": 0.00011, "r²SCAN-D4": 3.1e-06, "r²SCAN+rVV10": 0.00013, "PBE0-D4": 5.9e-06}, "Dy2C20Cl2H20 (the dimer)": {"rev-vdW-DF2": 1.0, "r²SCAN-D4": 1.0, "r²SCAN+rVV10": 1.0, "PBE0-D4": 1.0}}}, "parts_of_the_first_static_energy_kJ_per_mol": {"the_D4_term_of_r²SCAN-D4": 49.3, "the_D4_term_of_PBE0-D4": 88.4}, "in_rev-vdW-DF2": {"crystal": {"density_g_per_cm3": 2.246, "lowest_optical_modes_at_Γ_cm-1": "26 27 35 37 42 43 48 49 51 52 53 54", "space_group": "P2_12_12_1", "hall_symbol": "P 2ac 2ab", "cell_Å_and_degrees": [6.755, 8.332, 17.241, 90.0, 90.0, 90.0], "fractional_sites": "Dy 0.7241 0.6750 0.0860; Cl 0.3408 0.6943 0.0477; C 0.8629 0.7562 0.2215; C 0.6565 0.7885 0.2247; C 0.9497 0.8665 0.1687; C 0.6170 0.9210 0.1748; C 0.7976 0.9690 0.1401; C 0.7613 0.3943 0.1503; C 0.6203 0.3705 0.0905; C 0.9473 0.4283 0.1151; C 0.7184 0.3900 0.0181; C 0.9202 0.4250 0.0334; H 0.9414 0.6635 0.2539; H 0.5477 0.7234 0.2593; H 0.1054 0.8707 0.1522; H 0.4723 0.9744 0.1638; H 0.8166 0.0673 0.0990; H 0.7337 0.3867 0.2124; H 0.4635 0.3438 0.0983; H 0.0859 0.4511 0.1455; H 0.6501 0.3791 0.9610; H 0.0351 0.4457 0.9903"}, "gas": {"Dy(C5H5)2Cl": {"search": "The learned potential OrbMol-v2 relaxed 24 shaken starts, with its groups turned and its ligands swung about the metal. DFT relaxed the shape that it has in the crystal's start, and the potential's lowest. They ended within 0.3 kJ/mol. One ring was then turned halfway to its next atom and it was relaxed again, which gained under 0.3 kJ/mol, if anything. It was then relaxed again from a more symmetric shape nearby, which gained under 0.3 kJ/mol, if anything. They tied, so the one with more exact symmetry is kept, or else the lower.", "net_unpaired_electrons": 0, "ligand_atoms_at_bonding_distance": "Dy has 10 C and 1 Cl", "dipole_D": 3.3, "symmetry_within_0.3_Å_with_its_nearly_free_rotors_taken_as_round": {"symmetry_number": 2}, "lowest_modes_cm-1": "5i 25 38 88 92 234 237 244 252 260 274 301", "structure_Å": "Dy 0.073 -0.055 0.049; Cl 1.831 -1.391 1.230; C -0.904 0.270 -2.370; C -0.492 -1.087 -2.293; C 0.258 1.083 -2.300; C 0.927 -1.116 -2.200; C 1.389 0.223 -2.200; C -2.338 0.498 0.903; C -1.643 -0.030 2.029; C -1.759 1.753 0.581; C -0.634 0.893 2.397; C -0.697 1.991 1.495; H -1.928 0.624 -2.465; H -1.148 -1.957 -2.338; H 0.281 2.171 -2.353; H 1.548 -2.005 -2.115; H 2.431 0.535 -2.137; H -3.188 0.039 0.400; H -1.851 -0.976 2.526; H -2.072 2.417 -0.222; H 0.080 0.768 3.208; H -0.065 2.879 1.523"}, "Dy2C20Cl2H20 (the dimer)": {"search": "The learned potential OrbMol-v2 relaxed 72 shaken starts, with its groups turned and its ligands swung about the metal. DFT relaxed the shape that it has in the crystal's start, and the potential's lowest. The second ended lower, by 83.1 kJ/mol. One ring was then turned halfway to its next atom and it was relaxed again, which gained under 0.3 kJ/mol, if anything. A longer search with the potential, from another seed, then proposed a form. DFT relaxed that, which gained under 0.3 kJ/mol, if anything.", "net_unpaired_electrons": 0, "ligand_atoms_at_bonding_distance": "Dy has 10 C and 2 Cl (×2)", "dipole_D": 0.01, "symmetry_within_0.3_Å": {"symmetry_number": 4, "is_chiral": true}, "lowest_modes_cm-1": "7 18 33 43 49 51 60 65 67 73 99 105", "structure_Å": "Dy 0.933 -1.388 1.046; Dy -0.932 1.390 -1.045; Cl 1.443 0.152 -1.085; Cl -1.426 -0.121 1.111; C 3.135 -1.214 2.440; C 2.153 -1.718 3.337; C 2.798 0.133 2.135; C 1.204 -0.691 3.568; C 1.603 0.454 2.825; C 1.580 -3.453 -0.448; C 1.581 -3.919 0.891; C 0.239 -3.146 -0.807; C 0.242 -3.886 1.367; C -0.587 -3.419 0.310; C -1.741 3.759 -0.303; C -0.917 3.976 -1.441; C -0.910 3.316 0.761; C 0.416 3.648 -1.085; C 0.420 3.241 0.278; C -2.840 1.619 -2.821; C -1.665 1.287 -3.550; C -3.199 0.496 -2.034; C -1.314 -0.052 -3.226; C -2.256 -0.538 -2.287; H 4.008 -1.755 2.076; H 2.137 -2.714 3.775; H 3.353 0.794 1.472; H 0.324 -0.761 4.206; H 1.075 1.404 2.791; H 2.452 -3.352 -1.094; H 2.453 -4.248 1.453; H -0.088 -2.761 -1.771; H -0.094 -4.195 2.356; H -1.665 -3.281 0.361; H -2.815 3.932 -0.247; H -1.249 4.336 -2.413; H -1.241 3.062 1.766; H 1.286 3.702 -1.736; H 1.294 2.921 0.842; H -3.373 2.567 -2.864; H -1.144 1.933 -4.256; H -4.051 0.431 -1.359; H -0.459 -0.599 -3.619; H -2.259 -1.525 -1.828"}}}, "doubts": ["Some of these results are doubtful; see the notes after them."], "notes_on_the_results": {"doubts": ["Free Dy2C20Cl2H20 (the dimer) has 1 mode under 15 cm⁻¹ in size. Unless it's only a group's turning, such a mode swings too far in the harmonic model, and each may overstate the pressure two to four times."]}, "run_times": ["rev-vdW-DF2 relaxation of a crystal and its cell in VASP (88 atoms): 941 s on 16 vCPUs (AMD EPYC).", "rev-vdW-DF2 force constants of a crystal by finite differences in VASP, 3 runs (176 atoms): 4,104 to 4,588 s each on 16 vCPUs (AMD EPYC).", "phonons and free energies from the force constants, in Phonopy (88 atoms): 3 s on 4 vCPUs (AMD EPYC).", "single points on a crystal, up to r²SCAN+rVV10, in VASP (88 atoms): 371 s on 16 vCPUs (AMD EPYC).", "single points on a crystal, up to PBE0, in VASP (88 atoms): 1,680 s on 16 vCPUs (Intel Xeon).", "a search of a molecule's shapes, with the learned potential OrbMol-v2, 4 runs (22 to 44 atoms): 50 to 1,432 s each on 8 vCPUs (AMD EPYC, Intel Xeon).", "rev-vdW-DF2 relaxation of a molecule in VASP, 8 runs (22 to 44 atoms): 261 to 5,069 s each on 16 vCPUs (AMD EPYC, Intel Xeon).", "rev-vdW-DF2 force constants of a molecule by finite differences in VASP, 6 runs (22 to 44 atoms): 1,189 to 6,523 s each on 16 vCPUs (AMD EPYC, Intel Xeon).", "single points on a molecule, up to r²SCAN+rVV10, in VASP, 2 runs (22 to 44 atoms): 128 to 1,131 s each on 16 vCPUs (AMD EPYC).", "single points on a molecule, up to PBE0, in VASP, 2 runs (22 to 44 atoms): 156 to 568 s each on 16 vCPUs (AMD EPYC)."]}